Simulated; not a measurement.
{"material": "La₂Sb on AlN(10-10)", "family": "contacts to nitride semiconductors", "design": {"semiconductor": "AlN", "face": "(10-10)", "contact": "La2Sb"}, "name": "La₂Sb on AlN(10-10)", "semiconductor": "AlN", "semiconductor_face": "(10-10)", "contact": "La2Sb", "contact_structure": "relaxed from COD 2106121", "contact_space_group": "I4/mmm", "spin": "none, so any magnetic order is left out", "terminating_element": null, "segregated_element": null, "method": "Periodic cells of alternating semiconductor and contact, each with two interfaces and its own orientation of the contact, which takes the strain. The learned potential PET-MAD chose each cell's endings and arrangement. Our DFT code then relaxed all but the semiconductor's middle in r²SCAN (PAW, 480 eV). A barrier joins r²SCAN's Fermi level to the bulk's HSE06 band edges through the electrostatic potential in that middle, with spin–orbit coupling in the valence edge. It and the interface energy are means of the cell's two interfaces. The interface energy is against the bulk semiconductor and the strained contact, whose strain energy is the learned potential's, at the chemical potentials given, which are in the middle of any range that is left free, and against the pure element for any added atoms. That with no reservoir has each cell at the potentials that favour it least, of those that the two crystals allow. A relaxation has settled once its forces are under 0.12 eV/Å and the next step promises under 0.03 eV, or once they are under 0.35 eV/Å and two steps have gained under 0.03 eV.", "check_against_measurements": {"summary": "This method failed its comparison with measurements on such contacts. Against published electron barriers of 13 contacts on GaN and AlN, it was 1.16 eV off (root mean square), though studies of n-type and p-type layers differ by more than that among themselves. Within one study, the difference between two contacts was 1.00 eV off, which is worse than the 0.42 eV of predicting none. AlGaN₂, BN, most compounds and interface energies are unchecked. That comparison came before the search was made to favour stoichiometric faces, and a rerun of most of its cases was still worse than predicting none. The calculated gaps of GaN and AlN are 3.15 and 5.61 eV, against a measured 3.43 (Liu et al., MRS Proceedings) and 6.02 (Physical Review B 82, 075208, 2010). So these values are this method's, and aren't known to be a real contact's.", "properties": {}}, "notes": ["with one cell, the barrier is that of the arrangement found, and another search could give a different one", "every interface is clean and at 0 K; the search lets the outer 3 to 4 Å of each crystal mix, which for a reactive metal can take up most or all of the contact, as that may be only 11 Å thick", "the search is short and can miss the lowest arrangement, and the barriers have no image lowering or band bending", "the k-mesh is shifted to leave out the zone's centre, so states at a band's very edge aren't sampled; a negative barrier means that the Fermi level lies in the band, and its size is rough", "VASP supplied the band edges' small steps from the k-mesh to the true extrema, and the spin–orbit shift", "in choosing the cells, any more or less N than a stoichiometric face has was priced at whichever end of the semiconductor's range of chemical potentials favours it least"], "electron_barrier_eV": 2.29, "hole_barrier_eV": 3.32, "hse06_band_gap_eV": 5.61, "interface_energy_J_per_m2": 0.9, "interface_energy_with_no_reservoir_J_per_m2": 1.46, "values_are": "means over the cells", "cells_without_a_result": 0, "barrier_standard_error_eV": 0.27, "barrier_standard_error_is": "from the 0.27 eV by which such a contact's cells usually scatter", "chemical_potentials_against_the_elements_eV": {"Al": -1.63, "N": -1.63, "La": -0.81, "Sb": -1.62}, "cells": [{"contact_face": "(001)", "contact_strains_percent": [6.9, 0.1], "area_angstrom2": 46.3, "formula": "Al54La12N54Sb8", "electron_barrier_eV": 2.29, "hole_barrier_eV": 3.32, "interface_energy_J_per_m2": 0.9, "k_mesh": [6, 4, 1], "largest_force_eV_per_angstrom": 0.08, "relaxation_settled": true, "thickest_mixed_layer_angstrom": 0.0, "contact_atoms": 20, "contact_atoms_over_3.6_angstrom_from_the_semiconductors": 12, "structure_from_the_learned_potential": {"lattice_angstrom": [[0.0, 4.974, 0.0], [-9.318, 0.0, 0.0], [-3.074, 2.484, 39.967]], "species": ["La", "La", "Sb", "Sb", "La", "La", "N", "N", "Al", "N", "Al", "Al", "N", "N", "Al", "Al", "Al", "N", "Al", "Al", "N", "N", "N", "Al", "N", "N", "N", "Al", "Al", "Al", "Al", "N", "Al", "N", "Al", "N", "Al", "N", "Al", "N", "Al", "N", "Al", "N", "Al", "N", "Al", "N", "Al", "N", "Al", "N", "Al", "N", "Al", "N", "Al", "N", "Al", "N", "Al", "N", "Al", "N", "Al", "N", "Al", "N", "Al", "N", "Al", "N", "Al", "N", "Al", "N", "Al", "N", "Al", "N", "Al", "N", "Al", "N", "Al", "N", "Al", "N", "Al", "N", "Al", "Al", "Al", "N", "N", "N", "Al", "N", "N", "N", "Al", "Al", "N", "Al", "Al", "N", "Al", "N", "Al", "Al", "Al", "N", "N", "N", "La", "La", "Sb", "Sb", "La", "Sb", "Sb", "La", "La", "La", "La", "La", "Sb", "Sb"], "cartesian_positions_angstrom": [[-3.145, 0.315, -16.897], [-7.806, 0.318, -16.776], [-3.157, 0.371, -13.865], [-7.81, 0.378, -13.612], [-5.384, 2.805, -13.482], [-0.941, 2.804, -13.434], [-3.097, 3.061, -11.265], [-6.173, 3.085, -11.245], [-3.11, 4.916, -11.196], [-0.047, 3.084, -11.232], [-6.264, 4.949, -11.123], [-9.272, 4.946, -11.116], [-1.546, 0.596, -10.36], [-4.672, 0.596, -10.36], [-7.768, 2.505, -10.361], [-4.616, 2.498, -10.316], [-1.594, 2.497, -10.297], [-7.766, 0.613, -10.253], [-4.662, 4.974, -8.507], [-1.553, 4.974, -8.504], [-7.765, 3.083, -8.55], [-4.656, 3.079, -8.534], [-1.557, 3.079, -8.521], [-7.765, 4.976, -8.461], [-3.108, 0.598, -7.641], [-0.01, 0.598, -7.62], [-6.203, 0.598, -7.62], [-6.214, 2.497, -7.625], [-9.314, 2.496, -7.622], [-3.109, 2.497, -7.611], [-6.209, 0.011, -5.813], [-6.213, 3.087, -5.841], [-3.106, 0.013, -5.82], [-3.106, 3.088, -5.835], [-0.002, 0.011, -5.812], [0.001, 3.087, -5.839], [-7.765, 2.501, -4.931], [-7.765, 0.602, -4.931], [-4.659, 2.501, -4.931], [-4.659, 0.602, -4.931], [-1.553, 2.501, -4.931], [-1.553, 0.602, -4.931], [-4.659, 0.014, -3.138], [-4.659, 3.089, -3.138], [-1.553, 0.014, -3.138], [-1.553, 3.089, -3.138], [-7.765, 0.014, -3.138], [-7.765, 3.089, -3.138], [-6.212, 2.501, -2.242], [-6.212, 0.602, -2.242], [-3.106, 2.501, -2.242], [-3.106, 0.602, -2.242], [0.0, 2.501, -2.242], [0.0, 0.602, -2.242], [-3.106, 0.014, -0.448], [-3.106, 3.089, -0.448], [0.0, 0.014, -0.448], [0.0, 3.089, -0.448], [-6.212, 0.014, -0.448], [-6.212, 3.089, -0.448], [-4.659, 2.501, 0.448], [-4.659, 0.602, 0.448], [-1.553, 2.501, 0.448], [-1.553, 0.602, 0.448], [-7.765, 2.501, 0.448], [-7.765, 0.602, 0.448], [-1.553, 0.014, 2.242], [-1.553, 3.089, 2.242], [-7.765, 0.014, 2.242], [-7.765, 3.089, 2.242], [-4.659, 0.014, 2.242], [-4.659, 3.089, 2.242], [-3.106, 2.501, 3.138], [-3.106, 0.602, 3.138], [0.0, 2.501, 3.138], [0.0, 0.602, 3.138], [-6.212, 2.501, 3.138], [-6.212, 0.602, 3.138], [0.0, 0.014, 4.931], [0.0, 3.089, 4.931], [-6.212, 0.014, 4.931], [-6.212, 3.089, 4.931], [-3.106, 0.014, 4.931], [-3.106, 3.089, 4.931], [-1.553, 2.501, 5.821], [-1.554, 0.603, 5.834], [-7.767, 2.499, 5.813], [-7.764, 0.602, 5.839], [-4.656, 2.499, 5.813], [-4.66, 0.602, 5.84], [-1.553, 4.986, 7.611], [-7.761, 4.985, 7.622], [-4.66, 4.985, 7.624], [-4.648, 3.086, 7.62], [-7.772, 3.086, 7.621], [-1.552, 3.087, 7.641], [-6.21, 2.491, 8.461], [-3.102, 0.595, 8.529], [-0.002, 0.595, 8.525], [-6.211, 0.598, 8.549], [-9.315, 2.49, 8.505], [-3.106, 2.49, 8.506], [-6.209, 3.102, 10.253], [-3.061, 4.987, 10.309], [-0.039, 4.986, 10.302], [-3.115, 3.085, 10.359], [-6.21, 4.995, 10.36], [-9.306, 3.085, 10.36], [-7.714, 2.464, 11.118], [-4.706, 2.465, 11.122], [-1.552, 2.434, 11.199], [-4.616, 0.601, 11.239], [-7.807, 0.601, 11.234], [-1.548, 0.578, 11.264], [-3.791, 0.327, 13.461], [-8.668, 0.325, 13.444], [-6.227, 2.869, 13.615], [-1.569, 2.86, 13.871], [-6.221, 2.803, 16.779], [-8.535, 0.32, 17.417], [-3.912, 0.319, 17.418], [-1.562, 2.8, 16.904], [-8.559, 2.815, 19.986], [-3.901, 2.815, 19.987], [-1.56, 0.314, 19.996], [-6.218, 0.312, 19.977], [-8.571, 0.317, 22.56], [-3.876, 0.317, 22.557]]}, "structure_relaxed_in_r2scan": {"lattice_angstrom": [[0.0, 4.974, 0.0], [-9.318, 0.0, 0.0], [-3.04, 2.475, 39.818]], "species": ["La", "La", "Sb", "Sb", "La", "La", "N", "N", "Al", "N", "Al", "Al", "N", "N", "Al", "Al", "Al", "N", "Al", "Al", "N", "N", "N", "Al", "N", "N", "N", "Al", "Al", "Al", "Al", "N", "Al", "N", "Al", "N", "Al", "N", "Al", "N", "Al", "N", "Al", "N", "Al", "N", "Al", "N", "Al", "N", "Al", "N", "Al", "N", "Al", "N", "Al", "N", "Al", "N", "Al", "N", "Al", "N", "Al", "N", "Al", "N", "Al", "N", "Al", "N", "Al", "N", "Al", "N", "Al", "N", "Al", "N", "Al", "N", "Al", "N", "Al", "N", "Al", "N", "Al", "N", "Al", "Al", "Al", "N", "N", "N", "Al", "N", "N", "N", "Al", "Al", "N", "Al", "Al", "N", "Al", "N", "Al", "Al", "Al", "N", "N", "N", "La", "La", "Sb", "Sb", "La", "Sb", "Sb", "La", "La", "La", "La", "La", "Sb", "Sb"], "cartesian_positions_angstrom": [[-3.181, 0.355, -16.87], [-7.847, 0.351, -16.797], [-3.184, 0.413, -13.817], [-7.834, 0.417, -13.623], [-5.451, 2.855, -13.569], [-0.93, 2.855, -13.497], [-3.093, 3.09, -11.208], [-6.179, 3.105, -11.24], [-3.108, 4.937, -11.183], [-0.043, 3.104, -11.225], [-6.259, 4.968, -11.15], [-9.271, 4.965, -11.138], [-1.536, 0.61, -10.333], [-4.678, 0.61, -10.336], [-7.767, 2.519, -10.386], [-4.626, 2.51, -10.336], [-1.582, 2.509, -10.308], [-7.762, 0.624, -10.249], [-4.662, 4.983, -8.522], [-1.55, 4.983, -8.518], [-7.764, 3.091, -8.545], [-4.658, 3.088, -8.524], [-1.552, 3.09, -8.508], [-7.763, 4.983, -8.477], [-3.107, 0.602, -7.634], [-0.006, 0.602, -7.615], [-6.203, 0.602, -7.615], [-6.214, 2.502, -7.636], [-9.311, 2.502, -7.63], [-3.108, 2.503, -7.623], [-6.21, 0.014, -5.823], [-6.213, 3.089, -5.834], [-3.106, 0.015, -5.831], [-3.107, 3.09, -5.829], [-0.002, 0.014, -5.822], [0.002, 3.09, -5.831], [-7.765, 2.501, -4.931], [-7.765, 0.602, -4.931], [-4.659, 2.501, -4.931], [-4.659, 0.602, -4.931], [-1.553, 2.501, -4.931], [-1.553, 0.602, -4.931], [-4.659, 0.014, -3.138], [-4.659, 3.089, -3.138], [-1.553, 0.014, -3.138], [-1.553, 3.089, -3.138], [-7.765, 0.014, -3.138], [-7.765, 3.089, -3.138], [-6.212, 2.501, -2.242], [-6.212, 0.602, -2.242], [-3.106, 2.501, -2.242], [-3.106, 0.602, -2.242], [0.0, 2.501, -2.242], [0.0, 0.602, -2.242], [-3.106, 0.014, -0.448], [-3.106, 3.089, -0.448], [0.0, 0.014, -0.448], [0.0, 3.089, -0.448], [-6.212, 0.014, -0.448], [-6.212, 3.089, -0.448], [-4.659, 2.501, 0.448], [-4.659, 0.602, 0.448], [-1.553, 2.501, 0.448], [-1.553, 0.602, 0.448], [-7.765, 2.501, 0.448], [-7.765, 0.602, 0.448], [-1.553, 0.014, 2.242], [-1.553, 3.089, 2.242], [-7.765, 0.014, 2.242], [-7.765, 3.089, 2.242], [-4.659, 0.014, 2.242], [-4.659, 3.089, 2.242], [-3.106, 2.501, 3.138], [-3.106, 0.602, 3.138], [0.0, 2.501, 3.138], [0.0, 0.602, 3.138], [-6.212, 2.501, 3.138], [-6.212, 0.602, 3.138], [0.0, 0.014, 4.931], [0.0, 3.089, 4.931], [-6.212, 0.014, 4.931], [-6.212, 3.089, 4.931], [-3.106, 0.014, 4.931], [-3.106, 3.089, 4.931], [-1.553, 2.501, 5.83], [-1.553, 0.603, 5.83], [-7.767, 2.499, 5.822], [-7.763, 0.601, 5.834], [-4.657, 2.498, 5.822], [-4.66, 0.601, 5.835], [-1.554, 4.986, 7.623], [-7.76, 4.986, 7.634], [-4.663, 4.986, 7.635], [-4.652, 3.086, 7.615], [-7.772, 3.087, 7.615], [-1.553, 3.085, 7.636], [-6.212, 2.494, 8.478], [-3.105, 0.599, 8.518], [-0.001, 0.6, 8.515], [-6.212, 0.601, 8.547], [-9.314, 2.493, 8.521], [-3.11, 2.493, 8.522], [-6.212, 3.109, 10.25], [-3.075, 4.993, 10.326], [-0.03, 4.993, 10.32], [-3.122, 3.093, 10.336], [-6.212, 5.004, 10.388], [-9.303, 3.094, 10.336], [-7.719, 2.478, 11.144], [-4.705, 2.478, 11.146], [-1.554, 2.442, 11.186], [-4.622, 0.616, 11.236], [-7.804, 0.616, 11.233], [-1.55, 0.594, 11.211], [-3.832, 0.366, 13.539], [-8.628, 0.366, 13.526], [-6.228, 2.899, 13.621], [-1.57, 2.895, 13.818], [-6.227, 2.826, 16.798], [-8.544, 0.329, 17.363], [-3.913, 0.33, 17.367], [-1.567, 2.831, 16.873], [-8.555, 2.758, 19.902], [-3.895, 2.762, 19.907], [-1.565, 0.397, 19.908], [-6.233, 0.396, 19.904], [-8.573, 0.329, 22.453], [-3.886, 0.328, 22.446]]}}], "notes_on_the_results": {"notes": ["the search could add or remove atoms at the chemical potentials given, as if from a reservoir, and the interface energy includes what that gained; had the two crystals been their only source, with pure elements left over, the same cells would give 1.46 J/m², or less if those elements reacted in turn"]}, "run_times": ["structure search with the learned potential PET-MAD, 2 runs (128 to 184 atoms): 492 to 712 s each on 16 vCPUs (AMD EPYC, Intel Xeon).", "r²SCAN relaxation in our DFT code (128 atoms): 278 s on 16 vCPUs (Intel Xeon).", "r²SCAN single point in our DFT code (128 atoms): 458 s on 16 vCPUs (Intel Xeon)."]}